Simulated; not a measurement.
{"formula": "Rb2CeTe3O12", "space_group": "R-3m", "property": "band gap", "method": {"name": "HSE06, without phonons or spin–orbit coupling, but for the values that name the coupling", "program": "dft", "known_error": "In our three tests on gaps that end in an empty f level, HSE06 without spin–orbit coupling lay 0 to 1.1 eV above the measured optical gap."}, "notes": ["The change that spin–orbit coupling makes to the gap is from HSE06 made self-consistent with it.", "Coordinates of k are in the reciprocal axes of the conventional cell."], "structure": {"cell": {"a": 7.268, "c": 19.156}, "sites": [["Rb", "6c", 0, 0, 0.3865], ["Ce", "3a", 0, 0, 0], ["Te", "9d", 0.5, 0, 0.5], ["O", "18h", 0.1321, 0.8679, 0.1833], ["O", "18h", 0.1401, 0.8599, 0.9298]], "relaxed_in": "r²SCAN", "starting_structure": "a calculated one from the Alexandria database"}, "values": {"band_gap_eV": 3.4, "gap_type": "indirect, but nearly direct", "valence_top_at": "zone-boundary point k = (0, 0.5, 1)", "conduction_bottom_at": "zone-boundary point k = (0, 0, 1.5)", "least_direct_gap_eV": 3.43, "least_direct_gap_at": "zone-boundary point k = (0, 0, 1.5)", "band_gap_with_spin_orbit_eV": 3.4, "gap_type_with_spin_orbit": "direct, or nearly so", "least_direct_gap_with_spin_orbit_eV": 3.4}, "ground_state": {"method": "r²SCAN", "program": "dft", "energy_above_hull_meV_per_atom": 0, "band_gap_eV": 2.13, "band_gap_with_spin_orbit_eV": 2.11, "magnetic_order": "none"}, "run_times": {"this_property": ["HSE06 single point with band energies, 2 runs (18 atoms): 28 s (16 k-points, bands at 1 k-point) and 77 s (50 k-points, bands at 2 k-points) on 16 vCPUs (AMD EPYC).", "HSE06+SOC single point with band energies (18 atoms, 16 k-points, bands at 1 k-point): 2.3 min on 16 vCPUs (AMD EPYC).", "Together these used 65 vCPU-minutes."]}}